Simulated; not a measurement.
{"formula": "Nb14WMn", "space_group": "P4/mmm", "property": "orbital make-up of the electronic states", "method": {"name": "r²SCAN, with Löwdin's projections of the states", "program": "our DFT code", "known_error": "In our tests on 61 crystals, our DFT code and VASP agreed within 0.05 eV on a centre and 1 point on a share nine times in ten, but another choice of orbitals often changes a share by 10 to 60% of itself, and typically moves a centre by 0.1 eV, or by 0.3 for an early metal's d and 0.7 for a metal's p."}, "notes": ["Our DFT code projects the states on free atoms' orbitals, made orthogonal by Löwdin's method, and our own script averages over energy, so counts and shares are approximate.", "A shell's centre is the mean energy of the middle 80% of its filled states, over all its element's atoms, and its marks are the means around their 10% and 90% points. Its count includes its share of the bonds, so a formally empty shell has one too.", "Energies are from the Fermi level, and states are counted down to −12 eV, or −17 for Nb 4d and W 5d. A shell may have gaps between its marks, so its centre is a mean and needn't be a level. Weight in a distant band can pull a mark far out, and the centre too.", "Densities of states are of both spins, and are converged to about 5%, except beside narrow peaks and in dips. Those at the Fermi level are averaged over about 0.1 eV, so beside a steep edge they take in its tail.", "The rest of the states lies in shells that aren't named, such as most elements' outer s, or in no orbital, as between the atoms. Most metals' empty p shells aren't projected on, so their neighbours' counts and shares take in part of that weight.", "These states are calculated without spin–orbit coupling, which would split W 5d.", "The remaining notes are on the crystal's structure and ground state.", "r²SCAN can give a metal moments that are too large, or that the real one lacks, and can choose the wrong order."], "structure": {"cell": {"a": 6.554, "c": 6.572}, "sites": [["Nb", "1a", 0, 0, 0], ["Nb", "1c", 0.5, 0.5, 0], ["Nb", "2e", 0, 0.5, 0.5], ["Nb", "2f", 0, 0.5, 0], ["Nb", "8r", 0.2469, 0.2469, 0.2519], ["W", "1b", 0, 0, 0.5], ["Mn", "1d", 0.5, 0.5, 0.5]], "relaxed_in": "r²SCAN", "starting_structure": "a calculated one from the Alexandria database"}, "values": {"filled_shells": {"Nb 4d": {"electrons_per_atom": 4.3, "centre_eV": -1.76, "lower_mark_eV": -3.5, "upper_mark_eV": -0.4}, "W 5d": {"electrons_per_atom": 4.9, "centre_eV": -2.0, "lower_mark_eV": -3.5, "upper_mark_eV": -0.5}, "Mn 3d": {"electrons_per_atom": 5.5, "centre_eV": -2.8, "lower_mark_eV": -3.7, "upper_mark_eV": -0.8}}, "states_at_the_fermi_level_per_eV_per_atom": 1.04, "mean_states_per_eV_per_atom_in_ranges_from_the_fermi_level": {"−1.5 to 0 eV": 1.35, "−0.3 to 0 eV": 1.25, "0 to 0.3 eV": 1.0, "0 to 1.5 eV": 0.68}, "shares_at_the_fermi_level_percent": {"Nb 4d": 76, "Mn 3d": 6, "W 5d": 4, "the rest": 14}, "states_at_the_fermi_level_per_eV_per_atom_of_its_element": {"Nb 4d": 0.9, "W 5d": 0.65, "Mn 3d": 0.94}}, "ground_state": {"method": "r²SCAN", "program": "our DFT code", "energy_above_hull_meV_per_atom": 17, "magnetic_order": "antiferromagnetic"}, "notes_on_the_results": {"notes": ["Within 1.5 eV of the Fermi level the density of states, per eV and atom and averaged over about 0.1 eV, is highest (1.56) at −0.40 eV. It stays above half of that from −1.98 to +0.42 eV, which reaches beyond those 1.5 eV. Within 1.5 eV of the Fermi level it is lowest (0.44) at +1.35 eV."]}, "run_times": {"this_property": ["Our DFT code, r²SCAN single point with density of states (32 atoms, 96 k-points, 490-point k-mesh for the density of states, spin-polarised): 3.5 min on 16 vCPUs (AMD EPYC)."]}}